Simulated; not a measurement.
{"formula": "Tb2O3", "space_group": "C2/m", "property": "band gap", "method": {"name": "HSE06, without phonons or spin–orbit coupling", "program": "our DFT code"}, "notes": ["HSE06's band edges were sought on its k-mesh, at points where the ground state's bands lie at or near their edges, and where its own levels pointed to a narrower gap. So a place that symmetry doesn't fix is usually taken from those bands, and is only rough.", "Real 4f levels can lie within the gap, and absorb light below it.", "Coordinates of k are in the reciprocal axes of the conventional cell.", "The remaining notes are on the crystal's structure and ground state.", "A real form can lie above another if it is made at high pressure or temperature. DFT can also misrank two forms, as r²SCAN puts rutile above anatase, and hcp Co above bcc.", "Tb is calculated as trivalent, with its 4f electrons held in the core, so their moment and levels are left out. Its PAW file is pslibrary's, regenerated with an added f projector that was set by agreement with VASP."], "caution": "The crystal's structure or ground state is in some doubt; see the notes after the results.", "structure": {"cell": {"a": 13.984, "b": 3.515, "c": 8.656, "beta": 100.03}, "sites": [["Tb", "4i", 0.135, 0, 0.4872], ["Tb", "4i", 0.1906, 0, 0.1374], ["Tb", "4i", 0.4668, 0, 0.1872], ["O", "2a", 0, 0, 0], ["O", "4i", 0.0282, 0, 0.6562], ["O", "4i", 0.2946, 0, 0.3759], ["O", "4i", 0.3251, 0, 0.0294], ["O", "4i", 0.3718, 0, 0.7171]], "relaxed_in": "r²SCAN", "starting_structure": "a measured one from the Crystallography Open Database"}, "values": {"band_gap_eV": 5.49, "gap_type": "indirect", "valence_top_at": "Γ", "conduction_bottom_at": "zone-boundary point k = (1, 0, 0)", "least_direct_gap_eV": 5.67, "least_direct_gap_at": "near k = (0.88, 0, −0.06)"}, "measured": ["Measured on Tb2O3 (Ia-3): band gap 3.8 eV."], "ground_state": {"method": "r²SCAN", "program": "our DFT code", "energy_above_hull_meV_per_atom": 23, "band_gap_eV": 4.49, "magnetic_order_without_4f_moments": "none"}, "notes_on_the_results": {"notes": ["The remaining notes are on the crystal's structure and ground state.", "The crystal lies 23 meV per atom above another structure of this formula, a measured one (COD 1537837) in space group Ia-3.", "Tb's filled 4f level can really lie above the anions' bands, and narrow the gap greatly. Tb₂O₃'s measured optical gap is 3.8 eV (quoted by Gillen et al., arXiv:1208.0503), while in our test HSE06 gave 5.1 with Tb's 4f shell frozen."], "on_the_method": {"known_error": "In our tests on crystals other than halides to which it gave 4 to 6 eV, HSE06 missed 14 measured band gaps by 0.4 eV on average, nearly always too narrow, and 28 edges of absorption by as much, either way."}}, "run_times": {"this_property": ["Our DFT code, HSE06 single point with band energies (15 atoms, 36 k-points, bands at 6 k-points): 2.1 min on 16 vCPUs (AMD EPYC)."]}}